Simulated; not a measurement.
{"material": "amorphous LaNbO₄ on 4H-SiC", "family": "amorphous insulators on GaN and silicon carbide", "design": {"channel": "4H-SiC", "host": "La", "guest": "Nb", "share": 0.5, "nitrogen": 0}, "what": "one cell of amorphous LaNbO₄", "formula": "La16Nb16O64", "method": "Quenched from the melt with the learned potential PET-MAD, which also gave the vibrations, and relaxed with its cell in r²SCAN (our DFT code). The gap with vibrations is from one snapshot, so its difference from the gap at rest is noisy. A gap is at Γ. It passes over one filled level for every 20 anions, and up to as many empty ones that are spread over fewer than ten atoms. Our DFT code is version 0.2.0, and VASP is version 6.6.1, in our patched build r10. PET-MAD gives forces in two ways, as the gradient of its energy and by a quicker direct prediction, which needn't agree with it. This cell was quenched with the gradient, and the glasses in the method's own check against measurements with the direct forces. The optical permittivity is from r²SCAN in VASP.", "check_against_measurements": {"summary": "Barriers for holes were compared with 18 photoemission values from three groups, mostly of simple oxides on GaN. A change of insulator within one group's values was 0.63 eV off, against 1.03 eV for predicting no change, but among the metal oxides alone it was hardly better than predicting no change. Barriers for electrons failed the same check (1.6 eV off, no better than no change), and oxynitrides, the interface's own dipole and the other properties are unchecked.", "properties": {"barrier for holes": {"bar": "missed, with an error in a change of 0.63 eV, where 0.5 was allowed and predicting no change gives 1.03", "least_change_taken_as_resolved": "0.65 eV"}}, "failed": {"barrier for electrons": "an error in a change of 1.63 eV, against a bar of 0.50 and 1.60 for predicting no change"}}, "known_limit": "Against 12 measured cases on GaN and SiC, ten of this method's conduction edges were within about 0.8 eV, as often high as low. MgO's was about 3 eV too low, and that of an oxide of Al and Ti 1.5 eV too high. So a change in the barrier for electrons between insulators was no better than predicting none.", "caveats": ["By our own rule, a cell is partly crystallised if its cations' strongest Bragg peak is over half a perfect crystal's. Glassy ones have 0.15 to 0.4 of it, and some lie between.", "The hybrid's gaps of these glasses can miss those of real films by about 2 eV either way. Silica's is 9.9 eV against a measured 8.9 (Afanas'ev and Stesmans, 2000), and MgO's barriers on GaN are 2.3 eV for holes and 0.1 for electrons, against a measured 1.2 and 2.8 (Supardan and colleagues, 2019)."], "quench_ps": 14.1, "partly_crystallised": false, "density_g_cm3": 5.109, "optical_permittivity_zz": 3.947, "gap_ev": {"r2scan": 3.951, "hse06": 5.037, "dielectric_dependent_pbe0": 5.84, "dielectric_dependent_pbe0_with_vibrations": 5.765}, "cations": {"La": {"anions_around": 7.0, "median_bond_angstrom": 2.511}, "Nb": {"anions_around": 5.125, "median_bond_angstrom": 1.921}}, "largest_force_left_ev_angstrom": 0.155, "structure_from_learned_potential": {"lattice_angstrom": [[11.468, 0.0, 0.0], [0.0, 11.468, 0.0], [0.0, 0.0, 11.468]], "sites_fractional": [["La", 0.5271, 0.0952, 0.1231], ["O", 0.4709, 0.5533, 0.9354], ["La", 0.9213, 0.1302, 0.0139], ["O", 0.2441, 0.5458, 0.6094], ["O", 0.4544, 0.6054, 0.4364], ["O", 0.9598, 0.1421, 0.4096], ["La", 0.5065, 0.8452, 0.7029], ["La", 0.2643, 0.8484, 0.2309], ["Nb", 0.9856, 0.9101, 0.7823], ["La", 0.0605, 0.5917, 0.7081], ["Nb", 0.3252, 0.6599, 0.5377], ["Nb", 0.5241, 0.8559, 0.357], ["Nb", 0.0811, 0.2494, 0.7511], ["O", 0.0733, 0.4927, 0.3885], ["O", 0.1507, 0.9105, 0.0698], ["O", 0.6072, 0.9513, 0.2613], ["O", 0.5046, 0.3004, 0.0693], ["O", 0.6903, 0.6389, 0.6548], ["La", 0.2258, 0.2674, 0.0452], ["O", 0.4606, 0.6335, 0.6498], ["O", 0.6812, 0.1921, 0.5041], ["O", 0.0859, 0.4297, 0.9979], ["O", 0.7047, 0.3621, 0.3195], ["O", 0.6813, 0.972, 0.7288], ["O", 0.4625, 0.7492, 0.2476], ["O", 0.2893, 0.7143, 0.0554], ["La", 0.3743, 0.5235, 0.2614], ["O", 0.9194, 0.4549, 0.1653], ["O", 0.3062, 0.8034, 0.6057], ["Nb", 0.594, 0.5857, 0.5368], ["O", 0.4286, 0.2703, 0.6625], ["O", 0.3348, 0.1402, 0.1869], ["O", 0.5475, 0.5436, 0.1493], ["O", 0.2368, 0.3369, 0.2684], ["O", 0.907, 0.9872, 0.1916], ["La", 0.0219, 0.3181, 0.3021], ["O", 0.9178, 0.6936, 0.3223], ["O", 0.903, 0.0486, 0.8131], ["O", 0.3884, 0.8278, 0.8677], ["O", 0.3955, 0.925, 0.0778], ["Nb", 0.3691, 0.1641, 0.7591], ["O", 0.2514, 0.6781, 0.3849], ["O", 0.3842, 0.9273, 0.3919], ["O", 0.045, 0.2128, 0.1453], ["La", 0.8408, 0.7257, 0.5324], ["O", 0.712, 0.0888, 0.9926], ["O", 0.612, 0.4239, 0.5509], ["La", 0.2223, 0.986, 0.5537], ["O", 0.0144, 0.9586, 0.6289], ["O", 0.896, 0.8596, 0.9405], ["Nb", 0.9535, 0.9938, 0.3462], ["O", 0.7882, 0.6943, 0.0612], ["O", 0.1352, 0.8811, 0.8339], ["O", 0.6517, 0.7647, 0.8726], ["O", 0.1219, 0.683, 0.2084], ["O", 0.3884, 0.0179, 0.6727], ["O", 0.5873, 0.8075, 0.5024], ["La", 0.7421, 0.549, 0.2261], ["O", 0.5187, 0.1791, 0.321], ["O", 0.4355, 0.3649, 0.3882], ["O", 0.5933, 0.3948, 0.8415], ["O", 0.7302, 0.4513, 0.0402], ["Nb", 0.5724, 0.4309, 0.0005], ["O", 0.9468, 0.2527, 0.6603], ["Nb", 0.6668, 0.0943, 0.8345], ["Nb", 0.8027, 0.7239, 0.8994], ["Nb", 0.1888, 0.5886, 0.0086], ["O", 0.8887, 0.3346, 0.9151], ["La", 0.4965, 0.7288, 0.0281], ["O", 0.0803, 0.1932, 0.9034], ["O", 0.1248, 0.3993, 0.7474], ["La", 0.8335, 0.0951, 0.5969], ["O", 0.9008, 0.5331, 0.6184], ["La", 0.9711, 0.7919, 0.1241], ["La", 0.7746, 0.416, 0.7257], ["O", 0.2571, 0.1501, 0.4351], ["O", 0.2288, 0.585, 0.856], ["Nb", 0.2751, 0.9176, 0.9532], ["O", 0.3209, 0.2911, 0.8629], ["O", 0.0968, 0.9162, 0.3553], ["O", 0.0535, 0.7069, 0.5233], ["O", 0.2017, 0.1552, 0.6862], ["O", 0.282, 0.4763, 0.084], ["O", 0.8459, 0.9288, 0.4463], ["Nb", 0.9264, 0.4663, 0.9994], ["O", 0.5084, 0.1141, 0.8591], ["O", 0.7275, 0.2101, 0.7471], ["O", 0.0215, 0.6364, 0.9892], ["Nb", 0.3441, 0.2256, 0.328], ["Nb", 0.072, 0.6474, 0.3691], ["La", 0.3845, 0.4601, 0.768], ["O", 0.9056, 0.7649, 0.7436], ["O", 0.2871, 0.0688, 0.9135], ["O", 0.8478, 0.5624, 0.8653], ["O", 0.6995, 0.6196, 0.4164], ["Nb", 0.6001, 0.2963, 0.4167]]}, "structure_after_r2scan": {"lattice_angstrom": [[10.879, 0.273, -0.255], [0.273, 11.912, -0.143], [-0.255, -0.143, 11.884]], "sites_fractional": [["La", 0.5355, 0.0882, 0.102], ["O", 0.4239, 0.5407, 0.9448], ["La", 0.9715, 0.1105, 0.0234], ["O", 0.2279, 0.5702, 0.6087], ["O", 0.4554, 0.6103, 0.4428], ["O", 0.9756, 0.1687, 0.4153], ["La", 0.5193, 0.8174, 0.7194], ["La", 0.2422, 0.8888, 0.2051], ["Nb", 0.9443, 0.8721, 0.8072], ["La", 0.0272, 0.5633, 0.6927], ["Nb", 0.3222, 0.6674, 0.5393], ["Nb", 0.5364, 0.8667, 0.3142], ["Nb", 0.1308, 0.2427, 0.7604], ["O", 0.0708, 0.5192, 0.3434], ["O", 0.1465, 0.9653, 0.0434], ["O", 0.6403, 0.9191, 0.2096], ["O", 0.4707, 0.3087, 0.069], ["O", 0.6813, 0.6819, 0.6301], ["La", 0.232, 0.3064, 0.0473], ["O", 0.4593, 0.6149, 0.6499], ["O", 0.7074, 0.2006, 0.5094], ["O", 0.0644, 0.4386, 0.9687], ["O", 0.7638, 0.3618, 0.335], ["O", 0.6849, 0.9266, 0.784], ["O", 0.4446, 0.7553, 0.2389], ["O", 0.2487, 0.7403, 0.0426], ["La", 0.36, 0.5368, 0.2684], ["O", 0.918, 0.4474, 0.1646], ["O", 0.3327, 0.8175, 0.5848], ["Nb", 0.6025, 0.5747, 0.5389], ["O", 0.4631, 0.2693, 0.6842], ["O", 0.3464, 0.1534, 0.1772], ["O", 0.5278, 0.5436, 0.1478], ["O", 0.2578, 0.3546, 0.2619], ["O", 0.949, 0.0085, 0.2017], ["La", 0.0243, 0.334, 0.3017], ["O", 0.8765, 0.6996, 0.3138], ["O", 0.897, 0.0283, 0.8404], ["O", 0.3832, 0.8078, 0.8625], ["O", 0.3972, 0.9243, 0.0598], ["Nb", 0.4116, 0.158, 0.7654], ["O", 0.2379, 0.6782, 0.3906], ["O", 0.4069, 0.9683, 0.3381], ["O", 0.0596, 0.2413, 0.1425], ["La", 0.8098, 0.7711, 0.5069], ["O", 0.7403, 0.0732, 0.0155], ["O", 0.6281, 0.4183, 0.5523], ["La", 0.3109, 0.0178, 0.5241], ["O", 0.9091, 0.8952, 0.6539], ["O", 0.8551, 0.8403, 0.9513], ["Nb", 0.9875, 0.0262, 0.3545], ["O", 0.7411, 0.6856, 0.0746], ["O", 0.1117, 0.8668, 0.8339], ["O", 0.634, 0.7079, 0.8702], ["O", 0.0772, 0.7757, 0.2427], ["O", 0.454, 0.0242, 0.6738], ["O", 0.6073, 0.8438, 0.456], ["La", 0.738, 0.5432, 0.2283], ["O", 0.564, 0.1919, 0.3018], ["O", 0.4763, 0.3789, 0.3659], ["O", 0.5737, 0.3977, 0.8556], ["O", 0.7115, 0.433, 0.0559], ["Nb", 0.5444, 0.4297, 0.0091], ["O", 0.9784, 0.2175, 0.6898], ["Nb", 0.7049, 0.0617, 0.8577], ["Nb", 0.7944, 0.6847, 0.9192], ["Nb", 0.1521, 0.6137, 0.0007], ["O", 0.8655, 0.2877, 0.9409], ["La", 0.4819, 0.7176, 0.0273], ["O", 0.1045, 0.2025, 0.9082], ["O", 0.1495, 0.3898, 0.7224], ["La", 0.8561, 0.0892, 0.6062], ["O", 0.8705, 0.4651, 0.6489], ["La", 0.8852, 0.8187, 0.1511], ["La", 0.7487, 0.364, 0.7394], ["O", 0.3138, 0.186, 0.428], ["O", 0.1822, 0.5907, 0.8513], ["Nb", 0.2683, 0.9165, 0.9324], ["O", 0.3145, 0.2768, 0.8529], ["O", 0.1472, 0.9702, 0.3852], ["O", 0.016, 0.6953, 0.5134], ["O", 0.2396, 0.1464, 0.6746], ["O", 0.2345, 0.5158, 0.1045], ["O", 0.8766, 0.9513, 0.4332], ["Nb", 0.9022, 0.4225, 0.0053], ["O", 0.5354, 0.1139, 0.8896], ["O", 0.7245, 0.1658, 0.7467], ["O", 0.9868, 0.6597, 0.0255], ["Nb", 0.3803, 0.2434, 0.3073], ["Nb", 0.0518, 0.6693, 0.3624], ["La", 0.3618, 0.4591, 0.7646], ["O", 0.8988, 0.7133, 0.7867], ["O", 0.3027, 0.042, 0.8662], ["O", 0.829, 0.5242, 0.8897], ["O", 0.6943, 0.6053, 0.4178], ["Nb", 0.6408, 0.3018, 0.4088]]}, "run_times": ["r²SCAN and HSE06 on the channel's crystal in our DFT code (8 atoms): 8 s on 16 vCPUs (Intel Xeon).", "melt and quench of the insulator on the channel with PET-MAD, 10 runs (270 atoms): 565 to 1,582 s each on 16 vCPUs (AMD EPYC, Intel Xeon).", "r²SCAN relaxation of the stack in our DFT code, 10 runs (366 atoms): 284 to 599 s each on 16 vCPUs (AMD EPYC, Intel Xeon).", "melt, quench and vibrations of the glass with PET-MAD, on its energy's gradient, 6 runs (96 atoms): 1,839 to 2,223 s each on 4 vCPUs (Intel Xeon).", "r²SCAN relaxation of the glass in our DFT code, 6 runs (96 atoms): 202 to 1,079 s each on 16 vCPUs (AMD EPYC, Intel Xeon).", "levels of the glass in our DFT code, once with HSE06 and twice with dielectric-dependent PBE0, 6 runs (96 atoms): 278 to 300 s each on 16 vCPUs (AMD EPYC)."]}